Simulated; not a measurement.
{"formula": "RuPd4Pt5", "space_group": "P4/mmm", "property": "electric field gradients and quadrupole couplings", "method": {"name": "r²SCAN", "program": "dft", "known_error": "In our tests on 74 crystals, none a known magnet or with a U, 83 quadrupole couplings lay typically 10% from the measured ones, but small ones can be far off, and in four salts with nearly degenerate d orbitals Fe's Mössbauer splittings were mostly 1.6 to 3 times too large."}, "notes": ["Spin–orbit coupling is left out, which can move the gradients at and beside Pt. In our tests it moved some heavy elements' by next to nothing, and Bi's in Bi₂Se₃ by over half.", "The gradients are those of the magnetic state, whose order, uneven filling of the orbitals or slight distortion can give a site a gradient or an asymmetry that the structure's symmetry forbids."], "caution": "Some of these results are doubtful; see the notes after them.", "values": {"sites": null}, "structure": {"cell": {"a": 2.754, "c": 19.682}, "sites": [["Ru", "1a", 0, 0, 0], ["Pd", "2g", 0, 0, 0.1972], ["Pd", "2g", 0, 0, 0.3996], ["Pt", "1d", 0.5, 0.5, 0.5], ["Pt", "2h", 0.5, 0.5, 0.0945], ["Pt", "2h", 0.5, 0.5, 0.299]], "relaxed_in": "r²SCAN", "starting_structure": "a calculated one from the Alexandria database"}, "ground_state": {"method": "r²SCAN", "program": "dft", "energy_above_hull_meV_per_atom": 10, "magnetic_order": "antiferromagnetic", "kind_of_order_is_decided_in_this_method": false}, "notes_on_the_results": {"notes": ["The gradients are for atoms at rest. Vzz is the tensor's principal value of largest size, in 10²¹ V/m², and η its asymmetry. A site's number counts its element's sites in the structure's order. None is given as a value, since a gradient at Pt didn't settle.", "The gradient at Pt1 didn't settle, since its Vzz of about +0.57 changes by 0.25 on a coarser mesh of k-points.", "At Pt2, Vzz = +0.54 along c and η = 0. A coarser mesh of k-points changes it by 18%.", "The gradient at Pt3 didn't settle, since its Vzz of about −0.75 changes by 0.60 on a coarser mesh of k-points.", "By Löwdin's projections, Pt2's d orbitals hold 8.86 electrons, and dxy + dx²−y² − (dxz + dyz)/2 − dz² is −0.01, with z along the axis of Vzz. These counts move charge from anions to cations, so they compare only between sites with like neighbours, and to about 0.03 electron. A positive imbalance makes Vzz more positive, but uneven p orbitals, which aren't counted, often outweigh it.", "Vzz at other sites: Ru −1.19, Pd1 +1.19, Pd2 +1.57.", "At another element's site that isn't called unsure, a coarser mesh of k-points may change the gradient by up to a quarter, or by 0.04 × 10²¹ V/m² where it is small.", "The remaining notes are on the crystal's structure and ground state.", "The magnetic order is undecided, since the lowest states are too close to rank with confidence. DFT often gives a metal weak moments that the real one lacks, so this one's may not be real.", "The moments vanish in a run with spin–orbit coupling, so the magnetic order that is given may exist only without it."]}, "run_times": {"this_property": ["r²SCAN single point with electric field gradients, 2 runs (20 atoms, spin-polarised, 800 eV cutoff): 2.5 min (324 k-points) and 3.9 min (648 k-points) on 16 vCPUs (AMD EPYC).", "r²SCAN single point (20 atoms, 338 k-points, spin-polarised): 95 s on 16 vCPUs (AMD EPYC).", "Together these used 2.1 vCPU-hours."]}}